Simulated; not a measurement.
{"formula": "Fe3O4", "space_group": "Fd-3m", "property": "the optical frequencies, with the atoms that move in each", "method": {"name": "lattice dynamics at Γ, starting from the crystal as relaxed in r²SCAN+D3", "program": "our DFT code", "run_in": "r²SCAN+D3", "as_run": ["Our DFT code calculated the vibrations at Γ from displacements in r²SCAN+D3, for the relaxed crystal, in its magnetic order."], "in_general": "The harmonic frequencies at the zone centre of the primitive cell are calculated in the ground state's own method and magnetic order, for a metal or an insulator. They leave out the longitudinal shift, anharmonicity and the rest of the zone, so they can't show that a crystal is stable. Against 15 or more crystals' measurements, r²SCAN's and HSE06's highest frequency was typically 2 or 3% off, more if soft. Our DFT code gives the force constants, or VASP the forces on displaced atoms, from which our own scripts take them. The scripts impose the crystal's symmetry and the acoustic sum rule, and find the modes.", "caveats": ["The ground state's runs didn't search the filling of the open d or f shell, so a state of lower energy, perhaps with a gap, may have been missed."]}, "notes": ["Our DFT code calculated the vibrations at Γ from displacements in r²SCAN+D3, for the relaxed crystal, in its magnetic order."], "caution": "Some of these results are doubtful; see the notes after them.", "values": {"lowest_optical_vibration_at_Γ_in_cm⁻¹": 94, "highest_vibration_at_Γ_without_the_longitudinal_shift_in_cm⁻¹": 668}, "structure": {"origin_choice": 2, "cell": {"a": 8.334}, "sites": [["Fe", "8a", 0.125, 0.125, 0.125], ["Fe", "16d", 0.5, 0.5, 0.5], ["O", "32e", 0.2547, 0.2547, 0.2547]], "relaxed_in": "r²SCAN+D3", "starting_structure": "a measured one from the Crystallography Open Database"}, "notes_on_the_results": {"notes": ["Optical vibrations at Γ in cm⁻¹, each with the element that has the largest share of its kinetic energy: 94 (×2, 100% O), 148 (×3, 90% Fe), 173 (×3, 87% Fe), 201 (×3, 72% Fe), 202 (×2, 98% Fe), 293 (×3, 100% O), 301 (97% Fe), 348 (×3, 93% Fe), 352 (×3, 66% O), 377 (×3, 90% O), 433 (×3, 82% O), 458 (×2, 98% O), 488 (×3, 90% O), 579 (×3, 86% O), 665 (100% O), 668 (97% O).", "Each element's frequency in cm⁻¹, if one of its atoms moved in every primitive cell, all in step, with the other atoms held, as a root mean square over sites and directions: Fe 262 and O 420. The root mean square of all the frequencies at Γ, with the three acoustic ones as zero, is 361 cm⁻¹."], "on_the_method": {"caveats": ["D3's coefficients change steeply with this crystal's size, which may have given it a false cell, energy, modulus or magnetic order."]}}, "run_times": {"this_calculation": ["Our DFT code, r²SCAN+D3 finite-difference Γ-point phonons with their ground state (14 atoms, 9×9×9 k-mesh, spin-polarised): 5.1 min on 16 vCPUs (AMD EPYC)."]}}